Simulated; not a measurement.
{"series": "A molecule parts over two of the surface's atoms (the proton's relay: none; the surface: amorphous HfO₂ with 6.7 OH per nm²; the atoms to which its halves are drawn: Hf and O)", "what_changes": "the etchant", "about": "These values are gathered from the members' own records, and the series may have further members that aren't given here. A pair of members is compared in the methods that have both. The methods disagree on it if two put it in opposite orders, each by more than any stated margin, and it's otherwise too close to tell if one is within that margin. Signs are counted likewise. A percentage is null where the mean size is within the margin. Agreement between methods doesn't show that they're right.", "quantities": [{"quantity": "the adsorption energy, in eV", "methods_and_checks": ["Plane-wave PAW DFT on slabs in the DFT code, with no zero-point terms. A learned potential proposed the structures, r²SCAN+rVV10 converged them, and any other method is a single point on those. This sort of step hasn't been checked against measurements. Where 17 saddles from the same search were set against experiments, mostly for small molecules on silicon and metals, r²SCAN+rVV10's energy from the gas was off by 0.38 eV on average (70% of their mean size), and too low in 16. RPBE has no dispersion term, so can put a state that dispersion binds, as it does a large adsorbed molecule, far too high. The methods' agreement is therefore also counted without it."], "members": [{"member": "HBr", "note": "Its own record lists a doubt.", "HSE06-D3(BJ)": -0.47, "rev-vdW-DF2": -0.35, "RPBE": 0.02, "ωB97M-V": -0.33}, {"member": "HCl", "note": "Its own record lists a doubt.", "HSE06-D3(BJ)": -0.46, "rev-vdW-DF2": -0.39, "RPBE": -0.03, "ωB97M-V": -0.38}, {"member": "HF", "note": "Its own record lists a doubt.", "r²SCAN+rVV10": -0.97, "HSE06-D3(BJ)": -0.95, "rev-vdW-DF2": -0.91, "RPBE": -0.63, "ωB97M-V": -0.81}]}, {"quantity": "the reaction energy, in eV", "methods_and_checks": ["Plane-wave PAW DFT on slabs in the DFT code, with no zero-point terms. A learned potential proposed the structures, r²SCAN+rVV10 converged them, and any other method is a single point on those. This sort of step hasn't been checked against measurements. Where 17 saddles from the same search were set against experiments, mostly for small molecules on silicon and metals, r²SCAN+rVV10's energy from the gas was off by 0.38 eV on average (70% of their mean size), and too low in 16. RPBE has no dispersion term, so can put a state that dispersion binds, as it does a large adsorbed molecule, far too high. The methods' agreement is therefore also counted without it."], "members": [{"member": "HBr", "note": "Its own record lists a doubt. Its path ends as Br (held as an anion, with a Bader charge of -0.7, near the surface but with no covalent bond to it) + H (on 1 O).", "r²SCAN+rVV10": -1.29, "HSE06-D3(BJ)": -1.41, "rev-vdW-DF2": -1.15, "RPBE": -0.77, "ωB97M-V": -1.2}, {"member": "HCl", "note": "Its own record lists a doubt. Its path ends as Cl (on 1 Hf) + H (on 1 O).", "r²SCAN+rVV10": -1.16, "HSE06-D3(BJ)": -1.2, "rev-vdW-DF2": -0.97, "RPBE": -0.31, "ωB97M-V": -1.14}, {"member": "HF", "note": "Its own record lists a doubt. Its path ends as F (on 1 Hf) + H (on 1 O). It's to the lowest product found, which is at another bond or site than the path. The path's own is -1.10 eV in r²SCAN+rVV10. The lowest product also has Hf74–O97 formed, and O78–Hf84 parted, which its energy includes.", "r²SCAN+rVV10": -1.18, "HSE06-D3(BJ)": -1.04, "rev-vdW-DF2": -1.0, "RPBE": -0.55, "ωB97M-V": -1.06}], "agreement": {"margin": 0.03, "all methods but RPBE": {"on_each_member's_sign": {"agree": 3, "disagree": 0}, "on_each_pair's_order": {"agree": 2, "disagree": 0, "too_close_to_tell": 1}}, "all methods": {"on_each_member's_sign": {"agree": 3, "disagree": 0}, "on_each_pair's_order": {"agree": 2, "disagree": 1}}, "HSE06-D3(BJ) against r²SCAN+rVV10": {"on_each_member's_sign": {"agree": 3, "disagree": 0}, "on_each_pair's_order": {"agree": 2, "disagree": 0, "too_close_to_tell": 1}, "mean_difference": -0.00667, "mean_absolute_difference_as_percent_of_the_mean_size": 8.3, "mean_absolute_difference_in_changes_between_members_as_percent_of_their_mean_size": 200.0}, "rev-vdW-DF2 against r²SCAN+rVV10": {"on_each_member's_sign": {"agree": 3, "disagree": 0}, "on_each_pair's_order": {"agree": 2, "disagree": 0, "too_close_to_tell": 1}, "mean_difference": 0.17, "mean_absolute_difference_as_percent_of_the_mean_size": 14.0, "mean_absolute_difference_in_changes_between_members_as_percent_of_their_mean_size": 38.5}, "ωB97M-V against r²SCAN+rVV10": {"on_each_member's_sign": {"agree": 3, "disagree": 0}, "on_each_pair's_order": {"agree": 2, "disagree": 0, "too_close_to_tell": 1}, "mean_difference": 0.0767, "mean_absolute_difference_as_percent_of_the_mean_size": 6.3, "mean_absolute_difference_in_changes_between_members_as_percent_of_their_mean_size": 76.9}, "RPBE against r²SCAN+rVV10": {"on_each_member's_sign": {"agree": 3, "disagree": 0}, "on_each_pair's_order": {"agree": 2, "disagree": 0, "too_close_to_tell": 1}, "mean_difference": 0.667, "mean_absolute_difference_as_percent_of_the_mean_size": 55.1, "mean_absolute_difference_in_changes_between_members_as_percent_of_their_mean_size": 253.8}}}]}